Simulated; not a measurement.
{"formula": "RbNaAuAs", "space_group": "P2_1/m", "property": "relaxed structure and formation energy", "method": {"name": "r²SCAN+rVV10", "program": "dft"}, "notes": ["A learned potential took the relaxation's first steps, and DFT finished it. No distortion of lower symmetry was looked for, except any that an order of spins or orbitals brings, so the crystal may be unstable against one.", "The values with spin–orbit coupling rest on a further run, with no atom moved. All the others leave it out.", "The hull is built from a list of measured and predicted phases of these elements, in the same method. Most of those were relaxed by a learned potential and then loosely by DFT, which in a few left the potential's cell as it was.", "In our tests the cohesive energies of 22 transition metals missed by 0.4 eV per atom on average, and a compound carries its elements' errors in proportion.", "The formation energy is relative to bcc Rb, bcc Na, fcc Au and grey As.", "Our list of phases has no other structure of this formula, so none was compared.", "With spin–orbit coupling a gap in r²SCAN+rVV10 is usually too narrow, so it needn't be nearer the real one than the gap without."], "caution": "Some of these results are doubtful; see the notes after them.", "values": {"formation_energy_eV_per_atom": -0.538, "energy_above_hull_meV_per_atom": 32, "cohesive_energy_eV_per_atom": 2.75, "band_gap_eV": 0.74, "gap_is_direct": false, "least_direct_gap_eV": 1.07, "density_g_per_cm3": 5.83, "volume_Å3_per_atom": 27.09, "magnetic_order": "none", "formation_energy_with_spin_orbit_eV_per_atom": -0.534, "band_gap_with_spin_orbit_eV": 0.6, "least_direct_gap_with_spin_orbit_eV": 0.93, "dimensions_of_bonding": 3, "is_polar": false, "nearest_neighbours_Å": {"Au–As": 2.51, "Na–As": 3.08, "Rb–As": 3.38}, "neighbours": {"Rb": "4 As (1 at 3.38, 1 at 3.67 and 2 at 3.71 Å), 2 Na at 3.39 and 3.66 Å, 4 Au at 3.45 Å and 2 Rb at 3.64 Å", "Na": "4 As (1 at 3.08, 2 at 3.20 and 1 at 3.42 Å), 2 Au at 3.39 Å and 1 Rb at 3.39 Å [NaAs₄, with angles of 88, 110, 129 and 131°]", "Au": "2 As at 2.51 Å (180° apart) and 2 Au at 2.92 Å", "As": "2 Au at 2.51 Å (71° apart), 4 Na (1 at 3.08, 2 at 3.20 and 1 at 3.42 Å) and 4 Rb (1 at 3.38, 1 at 3.67 and 2 at 3.71 Å)"}, "shortest_distances_of_other_pairs_Å": {"Na–Na": 3.62}, "lowest_mixture_of_other_formulas": [{"formula": "Na2AuAs", "space_group": "Cmcm", "share_of_atoms": 0.5, "formation_energy_eV_per_atom": -0.556, "structure_is_from": "the Materials Project"}, {"formula": "Rb2AuAs", "space_group": "Cmcm", "share_of_atoms": 0.5, "formation_energy_eV_per_atom": -0.584, "structure_is_by_analogy": true}], "energy_above_that_mixture_meV_per_atom": 32}, "structure": {"cell": {"a": 5.86, "b": 5.835, "c": 6.586, "beta": 105.74}, "sites": [["Rb", "2e", 0.4469, 0.25, 0.8282], ["Na", "2e", 0.8245, 0.25, 0.5185], ["Au", "2a", 0, 0, 0], ["As", "2e", 0.2249, 0.25, 0.2983]], "relaxed_in": "r²SCAN+rVV10", "before_relaxation": {"source": "a calculated one from the Open Quantum Materials Database", "space_group": "P2_1/m", "cell": {"a": 6.067, "b": 5.983, "c": 6.489, "beta": 104.65}, "sites": [["Rb", "2e", 0.457, 0.25, 0.8262], ["Na", "2e", 0.8439, 0.25, 0.5171], ["Au", "2a", 0, 0, 0], ["As", "2e", 0.2292, 0.25, 0.2932]]}}, "notes_on_the_results": {"notes": ["Through its 4 As, Na shares edges with 4 Na, and corners with 4 Na (Na–As–Na 129 to 131°). That count leaves out Rb and Au.", "No moments survive from a start with parallel spins.", "The band gap is indirect, from the zone-boundary point k = (0, 0, 0.5) to Γ. The least direct gap lies at a point near k = (0.01, 0, 0.06). Here k is in the reciprocal axes of the conventional cell.", "At its size, the gap in r²SCAN+rVV10 is typically 20 to 40% too narrow, by our tests, and can be under half the real one."], "on_the_method": {"known_error": "On compounds with a large volume per atom in our tests, it missed measured formation enthalpies by 0.06 eV per atom and volumes by 1.7% on average. Its competing phases and elements may have used any of our builds. Put on one zero, their energies agreed within 0.13 meV per atom in nine of ten, but about one magnetic run in fifty ended in another state."}}, "run_times": {"relaxation_and_ground_state": ["The learned potential PET-MAD, first guess at the structure, which DFT may not use (8 atoms): 9 s on 4 vCPUs (Intel Xeon).", "r²SCAN+rVV10 single point, 4 runs (8 atoms): from 10 s (60 k-points) to 18 s (200 k-points) on 4 vCPUs (Intel Xeon), summing to 56 s.", "r²SCAN+rVV10 relaxation (8 atoms, 90 k-points, 6 steps): 11 s on 16 vCPUs (Intel Xeon).", "r²SCAN+rVV10 single point with band energies (8 atoms, 120 k-points, bands at 176 k-points): 10 s on 16 vCPUs (Intel Xeon).", "r²SCAN+rVV10 single point with band energies, 2 runs (8 atoms, 120 k-points): 13 s (bands at 9 k-points) and 16 s (bands at 20 k-points) on 4 vCPUs (Intel Xeon).", "r²SCAN+rVV10+SOC single point with band energies, 2 runs (8 atoms, 60 k-points): 6 s (bands at 15 k-points) and 14 s (with a search for the band edges over many further k-points) on 16 vCPUs.", "Together these used 17 vCPU-minutes."]}}